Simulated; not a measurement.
{"formula": "Sr2NiHfO6", "space_group": "Fm-3m", "property": "relaxed structure and formation energy", "method": {"name": "r²SCAN+U (U = 2.4 eV on Ni)", "program": "dft", "known_error": "On oxides and halides with a U in our tests, it missed measured formation enthalpies by 0.03 eV per atom and volumes by 1% on average. Its competing phases and elements may have used any of our builds. Put on one zero, their energies agreed within 0.13 meV per atom in nine of ten, but about one magnetic run in fifty ended in another state."}, "notes": ["A learned potential took the relaxation's first steps, and DFT finished it. No distortion of lower symmetry was looked for, except any that an order of spins or orbitals brings, so the crystal may be unstable against one.", "The values with spin–orbit coupling rest on a further run, with no atom moved. All the others leave it out.", "The hull is built from a list of measured and predicted phases of these elements, in the same method. Most of those were relaxed by a learned potential and then loosely by DFT, which in a few left the potential's cell as it was.", "The energies of the metals with a U, and of O₂, F₂ and Cl₂, each have a shift that is fitted to measured formation enthalpies.", "The formation energy is relative to fcc Sr (ferromagnetic in r²SCAN, unlike the real metal; the moments lower that metal by about 8 meV per Sr atom), Ni's fitted energy, hcp Hf and O₂'s fitted energy.", "Our list of phases has no other structure of this formula, so none was compared.", "In a compound of low-spin Fe, Co or Ni without moments, the gap in r²SCAN+U can be too wide as well as too narrow."], "values": {"formation_energy_eV_per_atom": -2.742, "energy_above_hull_meV_per_atom": 64, "band_gap_eV": 1.12, "gap_is_direct": true, "least_direct_gap_eV": 1.12, "density_g_per_cm3": 7.06, "volume_Å3_per_atom": 11.96, "magnetic_order": "none", "formation_energy_with_spin_orbit_eV_per_atom": -2.742, "band_gap_with_spin_orbit_eV": 1.11, "least_direct_gap_with_spin_orbit_eV": 1.11, "dimensions_of_bonding": 3, "is_polar": false, "nearest_neighbours_Å": {"Ni–O": 1.87, "Hf–O": 2.04, "Sr–O": 2.77}, "neighbours": {"Sr": "12 O at 2.77 Å [SrO₁₂ cuboctahedron]", "Ni": "6 O at 1.87 Å [NiO₆ octahedron]", "Hf": "6 O at 2.04 Å [HfO₆ octahedron]", "O": "1 Ni at 1.87 Å, 1 Hf at 2.04 Å (Ni–O–Hf 180°) and 4 Sr at 2.77 Å"}, "shortest_distances_of_other_pairs_Å": {"Sr–Ni": 3.39, "Sr–Hf": 3.39, "Sr–Sr": 3.91, "Ni–Hf": 3.91}, "lowest_mixture_of_other_formulas": [{"formula": "SrHfO3", "space_group": "Pnma", "share_of_atoms": 0.5, "formation_energy_eV_per_atom": -3.741, "structure_is_from": "the Materials Project"}, {"formula": "SrNiO3", "space_group": "Pnma", "share_of_atoms": 0.5, "formation_energy_eV_per_atom": -1.87, "structure_is_from": "our own calculations"}], "energy_above_that_mixture_meV_per_atom": 64}, "structure": {"cell": {"a": 7.821}, "sites": [["Sr", "8c", 0.25, 0.25, 0.25], ["Ni", "4a", 0, 0, 0], ["Hf", "4b", 0.5, 0.5, 0.5], ["O", "24e", 0.2388, 0, 0]], "relaxed_in": "r²SCAN+U (U = 2.4 eV on Ni)", "before_relaxation": {"source": "a calculated one from the Alexandria database", "space_group": "Fm-3m", "cell": {"a": 7.88}, "sites": [["Sr", "8c", 0.25, 0.25, 0.25], ["Ni", "4a", 0, 0, 0], ["Hf", "4b", 0.5, 0.5, 0.5], ["O", "24e", 0.2395, 0, 0]]}}, "notes_on_the_results": {"notes": ["Through its 12 O, Sr shares faces with 6 Sr, 4 Ni and 4 Hf, and corners with 12 Sr. Through its 6 O, Ni shares faces with 8 Sr, and corners with 6 Hf. Through its 6 O, Hf shares faces with 8 Sr, and corners with 6 Ni.", "No moments survive from a start with parallel spins.", "Occupations of the d shells' natural orbitals, out of 1 for each spin, with U = 2.4 eV on Ni: Ni, 1.00 × 3, 0.52 × 2 in both spins.", "The band gap is direct, at Γ. The conduction bands are as low at X, to within 0.01 eV."]}, "run_times": {"relaxation_and_ground_state": ["The learned potential PET-OMat, first guess at the structure, which DFT may not use (10 atoms): 8 s on 4 vCPUs (AMD EPYC).", "r²SCAN+U single point, 4 runs (10 atoms): from 6 s (4×4×4 k-mesh) to 16 s (4×4×4 k-mesh, spin-polarised) on 4 vCPUs (Intel Xeon), summing to 49 s.", "r²SCAN+U relaxation (10 atoms, 4×4×4 k-mesh, 5 steps): 10 s on 4 vCPUs (Intel Xeon).", "r²SCAN+U single point with band energies, 2 runs (10 atoms, 7×7×7 k-mesh): 12 s (bands at 6 k-points) and 13 s (bands at 33 k-points) on 4 vCPUs (Intel Xeon).", "r²SCAN+U+SOC single point with band energies (10 atoms, 4×4×4 k-mesh, bands at 5 k-points): 20 s on 4 vCPUs (Intel Xeon).", "Together these used 7.5 vCPU-minutes."]}}